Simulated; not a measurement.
{"formula": "C12H8AgN3O3S", "space_group": "P-1", "property": "electric field gradients and quadrupole couplings", "method": {"name": "r²SCAN+rVV10", "program": "dft", "known_error": "In our tests on 74 crystals, 83 quadrupole couplings of various elements lay typically 10% from the measured ones, and within 25% four times in five, though small ones can be far off."}, "notes": ["The gradients are for atoms at rest. Vzz is the tensor's principal value of largest size. A coupling is the size of eQVzz/h, for the isotope's tabulated quadrupole moment Q (Stone, IAEA, INDC(NDS)-0833, 2021). A site's number counts its element's sites in the structure's order.", "Our tests had no ²H, and no ¹⁴N in a molecule. Where water or a CH₃, NH₃ or NH₄ group turns, a measured coupling is an average, and can be far smaller.", "The remaining notes are on the crystal's structure and ground state.", "r²SCAN+rVV10 puts Cu's and Ag's filled d levels too high, so such a compound's gap is typically 0.6 to 1.1 eV too narrow, and can close."], "caution": "Some of these results are doubtful; see the notes after them.", "values": {"sites": {"Ag": {"Vzz_1e21_V_per_m2": -17.1, "asymmetry": 0.35}, "C1": {"Vzz_1e21_V_per_m2": -2.25, "asymmetry": 0.29}, "C2": {"Vzz_1e21_V_per_m2": -2.54, "asymmetry": 0.03}, "C3": {"Vzz_1e21_V_per_m2": -1.95, "asymmetry": 0.43}, "C4": {"Vzz_1e21_V_per_m2": 2.56, "asymmetry": 0.31}, "C5": {"Vzz_1e21_V_per_m2": 2.79, "asymmetry": 0.39}, "C6": {"Vzz_1e21_V_per_m2": 3.25, "asymmetry": 0.8}, "C7": {"Vzz_1e21_V_per_m2": 2.7, "asymmetry": 0.15}, "C8": {"Vzz_1e21_V_per_m2": 2.12, "asymmetry": 0.72}, "C9": {"Vzz_1e21_V_per_m2": 3.18, "asymmetry": 0.14}, "C10": {"Vzz_1e21_V_per_m2": 3.7, "asymmetry": 0.16}, "C11": {"Vzz_1e21_V_per_m2": 2.98, "asymmetry": 0.06}, "C12": {"Vzz_1e21_V_per_m2": 2.83, "asymmetry": 0.74}, "O1": {"Vzz_1e21_V_per_m2": 21.4, "asymmetry": 0.85, "isotope": "17O", "quadrupole_coupling_size_MHz": 13.3, "highest_NQR_line_MHz": 3.6}, "O2": {"Vzz_1e21_V_per_m2": 21.4, "asymmetry": 0.84, "isotope": "17O", "quadrupole_coupling_size_MHz": 13.2, "highest_NQR_line_MHz": 3.59}, "O3": {"Vzz_1e21_V_per_m2": 21.6, "asymmetry": 0.83, "isotope": "17O", "quadrupole_coupling_size_MHz": 13.4, "highest_NQR_line_MHz": 3.64}, "N1": {"Vzz_1e21_V_per_m2": -5.14, "asymmetry": 0.39, "Vzz_axis": "at 57° to its shortest bond (to C)", "isotope": "14N", "quadrupole_coupling_size_MHz": 2.54, "highest_NQR_line_MHz": 2.15}, "N2": {"Vzz_1e21_V_per_m2": -0.4, "asymmetry": 0.36, "Vzz_axis": "at 85° to its shortest bond (to O)", "isotope": "14N", "quadrupole_coupling_size_MHz": 0.197, "highest_NQR_line_MHz": 0.165}, "N3": {"Vzz_1e21_V_per_m2": -6.96, "asymmetry": 0.23, "Vzz_axis": "at 58° to its shortest bond (to C)", "isotope": "14N", "quadrupole_coupling_size_MHz": 3.44, "highest_NQR_line_MHz": 2.78}, "H1": {"Vzz_1e21_V_per_m2": 2.76, "asymmetry": 0.08, "isotope": "2H", "quadrupole_coupling_size_MHz": 0.191, "highest_NQR_line_MHz": 0.147}, "H2": {"Vzz_1e21_V_per_m2": 2.79, "asymmetry": 0.07, "isotope": "2H", "quadrupole_coupling_size_MHz": 0.193, "highest_NQR_line_MHz": 0.148}, "H3": {"Vzz_1e21_V_per_m2": 2.85, "asymmetry": 0.05, "isotope": "2H", "quadrupole_coupling_size_MHz": 0.197, "highest_NQR_line_MHz": 0.15}, "H4": {"Vzz_1e21_V_per_m2": 2.7, "asymmetry": 0.07, "isotope": "2H", "quadrupole_coupling_size_MHz": 0.187, "highest_NQR_line_MHz": 0.143}, "H5": {"Vzz_1e21_V_per_m2": 2.88, "asymmetry": 0.07, "isotope": "2H", "quadrupole_coupling_size_MHz": 0.199, "highest_NQR_line_MHz": 0.153}, "H6": {"Vzz_1e21_V_per_m2": 2.92, "asymmetry": 0.05, "isotope": "2H", "quadrupole_coupling_size_MHz": 0.202, "highest_NQR_line_MHz": 0.154}, "H7": {"Vzz_1e21_V_per_m2": 2.74, "asymmetry": 0.08, "isotope": "2H", "quadrupole_coupling_size_MHz": 0.19, "highest_NQR_line_MHz": 0.146}, "H8": {"Vzz_1e21_V_per_m2": 2.75, "asymmetry": 0.06, "isotope": "2H", "quadrupole_coupling_size_MHz": 0.19, "highest_NQR_line_MHz": 0.145}, "S": {"Vzz_1e21_V_per_m2": 16.4, "asymmetry": 0.62, "isotope": "33S", "quadrupole_coupling_size_MHz": 27.6, "highest_NQR_line_MHz": 14.7}}}, "structure": {"cell": {"a": 8.37, "b": 8.78, "c": 9.362, "alpha": 102.97, "beta": 113.65, "gamma": 101.59}, "sites": [["Ag", "2i", 0.17, 0.3468, 0.3688], ["C", "2i", 0.0653, 0.8172, 0.0141], ["C", "2i", 0.1073, 0.8194, 0.1764], ["C", "2i", 0.1759, 0.3935, 0.0445], ["C", "2i", 0.181, 0.9348, 0.9884], ["C", "2i", 0.2605, 0.9387, 0.3144], ["C", "2i", 0.3198, 0.2205, 0.6667], ["C", "2i", 0.3325, 0.0538, 0.126], ["C", "2i", 0.3517, 0.5275, 0.1399], ["C", "2i", 0.3711, 0.0567, 0.2872], ["C", "2i", 0.3982, 0.6524, 0.0792], ["C", "2i", 0.4366, 0.2199, 0.8214], ["C", "2i", 0.4809, 0.5333, 0.2941], ["O", "2i", 0.1079, 0.8182, 0.5679], ["O", "2i", 0.1432, 0.6201, 0.6691], ["O", "2i", 0.2487, 0.6566, 0.4969], ["N", "2i", 0.0945, 0.3054, 0.1077], ["N", "2i", 0.1671, 0.6985, 0.5785], ["N", "2i", 0.3592, 0.3435, 0.6112], ["H", "2i", 0.1484, 0.9306, 0.8625], ["H", "2i", 0.1899, 0.1219, 0.5858], ["H", "2i", 0.2893, 0.9379, 0.4375], ["H", "2i", 0.3048, 0.6509, 0.9578], ["H", "2i", 0.4237, 0.1487, 0.111], ["H", "2i", 0.3975, 0.1179, 0.8605], ["H", "2i", 0.4569, 0.4337, 0.3417], ["H", "2i", 0.4905, 0.1524, 0.3918], ["S", "2i", 0.0588, 0.3379, 0.83]], "relaxed_in": "r²SCAN+rVV10", "starting_structure": "a measured one from the Crystallography Open Database"}, "ground_state": {"method": "r²SCAN+rVV10", "program": "dft", "energy_above_hull_meV_per_atom": 382, "magnetic_order": "none"}, "notes_on_the_results": {"notes": ["By Löwdin's projections, N1's p orbital along the axis of Vzz holds 1.52 electrons, and the two across it 1.21 each on average; N2's p orbital along the axis of Vzz holds 1.16 electrons, and the two across it 0.98 each on average; N3's p orbital along the axis of Vzz holds 1.56 electrons, and the two across it 1.18 each on average. These counts move charge from anions to cations, so they compare only between sites with like neighbours, and to about 0.03 electron. In our tests such counts followed large changes of a gradient, but not always those of about 10%.", "Where the asymmetry is near 1, Vzz's sign and axis say little.", "The remaining notes are on the crystal's structure and ground state.", "Its volume ends 5% smaller than in the measured structure from which it began. The calculation leaves out thermal and zero-point expansion."]}, "run_times": {"this_property": ["r²SCAN+rVV10 single point with electric field gradients (56 atoms, 80 k-points): 30 s on 16 vCPUs (AMD EPYC).", "r²SCAN+rVV10 single point (56 atoms, 80 k-points): 49 s on 16 vCPUs (AMD EPYC).", "Together these used 21 vCPU-minutes."]}}